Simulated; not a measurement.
{"formula": "W3O8", "space_group": "Pbam", "property": "Bader charges", "method": {"name": "r²SCAN+U (U = 3 eV on W), with Bader's analysis of the density", "program": "our DFT code", "known_error": "In our tests on over 100 crystals, our DFT code's and VASP's mean charges of an element differed by 0.01 e in the median, and by about 0.3 e at most, in perchlorates, where our DFT code's match a calculation with all the electrons."}, "notes": ["Sites are numbered by element in the order of the structure's list, and are given only where an element's atoms differ by 0.05 e or more.", "A Bader charge is not an oxidation state: in a salt it's usually smaller, and in an alloy it also counts how the atoms share the space.", "Our own script averages the atoms' charges, and gives any maximum of the density on a bond between two like atoms of a non-metal or metalloid to those atoms.", "Electrons between the atoms, as in an electride, count as an atom's unless the density has a maximum there.", "The values leave out spin–orbit coupling.", "The remaining notes are on the crystal's structure and ground state.", "A real form can lie above another if it is made at high pressure or temperature. DFT can also misrank two forms, as r²SCAN puts rutile above anatase, and hcp Co above bcc.", "The magnetic orders were compared without spin–orbit coupling, which is strong on W, and can change which is lowest.", "r²SCAN+U can choose the wrong magnetic order, or give one to a crystal that really has none.", "A U can give moments to a compound with one d electron that really has none, as it does the metal SrVO₃, and VO₂, whose ions really pair."], "caution": "The crystal's structure or ground state is in some doubt; see the notes after the results.", "values": {"mean_charges_e": {"W": 3.03, "O": -1.13}, "charges_of_unlike_sites_e": {"W1": 3.09, "W2": 2.84, "W3": 3.15, "O1": -1.1, "O2": -1.21, "O3": -1.06, "O4": -1.23, "O5": -1.09, "O6": -1.12, "O7": -1.13, "O8": -1.13}, "mean_basin_volumes_Å3": {"W": 9.6, "O": 13.8}}, "structure": {"cell": {"a": 10.375, "b": 14.235, "c": 3.787}, "sites": [["W", "4g", 0.0299, 0.112, 0], ["W", "4g", 0.1264, 0.6688, 0], ["W", "4g", 0.212, 0.4149, 0], ["O", "4g", 0.0659, 0.3453, 0], ["O", "4g", 0.1134, 0.9883, 0], ["O", "4g", 0.1377, 0.5292, 0], ["O", "4g", 0.1322, 0.8151, 0], ["O", "4g", 0.183, 0.1716, 0], ["O", "4h", 0.0236, 0.1134, 0.5], ["O", "4h", 0.1248, 0.6707, 0.5], ["O", "4h", 0.227, 0.4089, 0.5]], "relaxed_in": "r²SCAN+U (U = 3 eV on W)", "starting_structure": "a calculated one from the Materials Project"}, "ground_state": {"method": "r²SCAN+U", "program": "our DFT code", "energy_above_hull_meV_per_atom": 25, "magnetic_order": "antiferromagnetic"}, "notes_on_the_results": {"notes": ["The remaining notes are on the crystal's structure and ground state.", "One compound that might be among its lowest competing phases, W₈O₂₁ (from the Materials Project, space group Pbam, with 116 atoms in its primitive cell), went uncalculated, so the energy above the hull may be too low.", "Another structure of this formula, one from the Materials Project in space group Cmmm, lies 11 meV per atom below the crystal.", "The crystal comes out as a metal with its U, which suits insulators: a U favours moments, and an order of charges or orbitals that would open a gap can be missed.", "A U works against bonds between atoms of Mo or W, and favours moments in their place: in our tests with r²SCAN, it removed the pairs of MoO₂'s measured structure, and took the real La₂Mo₂O₇ from 9 to 67 meV per atom above the hull. Here such atoms have moments and lie near enough to bond, so those moments, the structure and any gap may be false, and the crystal may seem more stable than it is."]}, "run_times": {"this_property": ["Our DFT code, r²SCAN+U single point with Bader charges (44 atoms, 168 k-points, spin-polarised): 4.0 min on 16 vCPUs (AMD EPYC)."]}}